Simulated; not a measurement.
{"title": "Electromigration barriers: the Ca vacancy on Al2Ca(100)", "crystal": {"formula": "Al2Ca", "structure": "C15", "space group": "Fd-3m (227)", "r²SCAN conventional cell's edges in Å, and its angles": [7.983, 7.983, 7.983, 90.0, 90.0, 90.0]}, "face": "An ideal cut, bare and relaxed, with no search for a reconstruction or segregation. It has Ca outermost. Of this plane's 2 ideal cuts it's the lowest in r²SCAN, at the exact composition. Those cuts are all between whole layers. A face with only part of its top layer wasn't among them, and can be lower.", "method": "Plane-wave PAW DFT, in a periodic slab of 64 atoms, 10.0 Å thick, with its lowest layers held, about 15 Å of vacuum and a dipole correction, at the perfect crystal's lattice at 0 K, with no spin–orbit coupling or zero-point energy. The learned potential PET-MAD proposed the starting structures, and gives none of the values. Structures and vibrations are r²SCAN's, without spin, with 0.25 eV of Gaussian smearing and k-points about 0.20 Å⁻¹ apart. Energies are single points on an interpolated mesh that is twice as fine, extrapolated from 0.15 eV of smearing to none, each with a search for lower electronic and magnetic states at 0.28 Å⁻¹. PBEsol and RPBE take those structures, scaled to their own volumes of the crystal. The smooth cutoff's middle is 360 eV in r²SCAN and 360 eV in the others.", "lab_check": "This method missed its lab check. The main method differed from 11 measured barriers of a metal's own adatom, on faces of Al, Cu, Ir, Rh and W, by 22% on average (9 too high), and gave no value for 1 more. Our limit for passing is 20%. Vacancies, formation energies and compounds' faces are unchecked.", "our_tests": "In r²SCAN, on pure metals, larger slabs moved 47 defects' easiest barriers on average by 5% of their mean size (0.29 eV at most, and 8 by over 10%), their formation energies by 10% (0.22 eV, and 22), and 39 activation energies by 4% (0.28 eV, and 7). Denser k-points moved barriers and activation energies by under 1% on average, and δD's prefactor by up to twofold. Compounds' faces weren't tested so. A search can miss a lower form or route. ", "about": "As this defect travels it carries 1 Ca atom the other way. A migration barrier is the highest saddle of the lowest route found on which the defect advances without end, over the lowest form that has the same atoms, which needn't lie on that route. How much it carries depends on its number too, so the activation energy adds its formation energy, with atoms taken from or given to the bulk. That is an effective energy at 300 °C, with the chemical potentials that the bulk's single defects set at the exact composition. δD is its number per area in equilibrium, with its vibrations' entropy, times its diffusion coefficient and an atom's volume, on a terrace with no steps or thermal expansion. Neither δD nor the activation energy is given where it forms for under 0.15 eV in this slab, since a face with so cheap a defect wouldn't stay as it was cut. Rates are from classical harmonic transition-state theory, with the forms in equilibrium with each other, and are poor for barriers under about 0.15 eV. All methods use r²SCAN's vibrations of all the free atoms, in which any mode under 0.9 THz counts as that, but for a saddle's unstable one. Diffusion is that of a walk on the listed hops. A hop with no prefactor of its own takes that of r²SCAN's limiting one, and a form with no vibrations of its own takes the entropy of r²SCAN's lowest. The walk's count of parallel paths can be threefold off. The temperatures stand for a working chip, an accelerated test and the hottest step in making its wiring, at zero pressure. The current's force isn't calculated here. Lengths are in Å, volumes in Å³, charges in e and moments in μB. Bader charges are rough, and are left out where the program found their basins unstable.", "search": {"about": "The potential tried hops of near atoms of either element into an empty site, and of two in a chain where one alone fell back. The defect had to stay within about 5 Å across, with at most three further misplaced atoms or empty sites, and no deeper than 1.6 Å. That width left out its displaced neighbours. A second search, from another seed, went on from the first. It sought no saddle over 7 eV. r²SCAN screened the likely hops by single points, and refined the lowest routes by climbing-image elastic bands.", "on the potential": {"forms": 4, "elastic bands": 18}, "in r²SCAN": {"single points": 5, "relaxations": 2, "elastic bands": 4}}, "effective formation energy of its lowest form, eV": {"r²SCAN": 0.04, "PBEsol": 0.3, "RPBE": 0.08, "spread": "0.26 eV, or 185% of their mean size"}, "supercell": [[11.2896, 0.0, 0.0], [0.0, 11.2896, 0.0], [0.0, 0.0, 25.0]], "top layers of the clean face, in r²SCAN": {"Al": {"mean Bader charge": -0.93}, "Ca": {"mean Bader charge": 1.28}}, "forms, with energies over each method's lowest": [{"form": 1, "energy, eV": {"r²SCAN": 0.0, "PBEsol": 0.0, "RPBE": 0.0}, "in r²SCAN": {"parts": [{"part": "Ca vacancy", "site's depth under the top": 0.0, "neighbours": {"Ca": "2 at 3.28", "Al": "2 at 3.30, 4 at 3.42"}, "neighbours in the perfect cell": {"Al": "2 at 3.27, 4 at 3.32", "Ca": "2 at 3.49"}, "neighbours' mean Bader charges": {"Ca": 1.3, "Al": -0.71}}], "structure": {"elements, in order": "Al16Ca12Al24Ca11", "positions": [[0.0, 4.2336, 7.4979], [0.0, 1.4112, 7.4979], [1.4112, 0.0, 9.4936], [4.2336, 0.0, 9.4936], [0.0, 9.8784, 7.4979], [0.0, 7.056, 7.4979], [1.4112, 5.6448, 9.4936], [4.2336, 5.6448, 9.4936], [5.6448, 4.2336, 7.4979], [5.6448, 1.4112, 7.4979], [7.056, 0.0, 9.4936], [9.8784, 0.0, 9.4936], [5.6448, 9.8784, 7.4979], [5.6448, 7.056, 7.4979], [7.056, 5.6448, 9.4936], [9.8784, 5.6448, 9.4936], [2.8224, 0.0, 6.5], [2.8224, 2.8224, 8.4957], [0.0, 2.8224, 10.4915], [2.8224, 5.6448, 6.5], [2.8224, 8.4672, 8.4957], [0.0, 8.4672, 10.4915], [8.4672, 0.0, 6.5], [8.4672, 2.8224, 8.4957], [5.6448, 2.8224, 10.4915], [8.4672, 5.6448, 6.5], [8.4672, 8.4672, 8.4957], [5.6448, 8.4672, 10.4915], [2.8222, 1.4107, 11.5282], [2.8222, 4.2345, 11.5278], [4.2571, 2.8227, 13.5145], [1.3871, 2.8231, 13.5144], [-0.1101, 4.2014, 15.3917], [-0.1094, 1.4431, 15.392], [2.8226, 7.0591, 11.539], [2.8227, 9.8755, 11.5391], [4.212, 8.4672, 13.6005], [1.4332, 8.4668, 13.6004], [0.0157, 9.9482, 15.5376], [0.015, 6.9867, 15.5383], [8.4673, 1.4095, 11.4798], [8.4674, 4.2351, 11.4797], [9.8411, 2.8222, 13.4361], [7.0938, 2.8221, 13.4361], [5.755, 4.2012, 15.3915], [5.7548, 1.4437, 15.3914], [8.4671, 7.0706, 11.489], [8.4672, 9.864, 11.4893], [9.8845, 8.4673, 13.5983], [7.0498, 8.4673, 13.5984], [5.6294, 9.9486, 15.5381], [5.6298, 6.9859, 15.538], [0.0144, -0.0108, 12.4884], [2.8224, 0.1385, 14.6061], [0.0142, 5.6556, 12.4885], [2.8226, 5.5073, 14.6057], [2.8225, 8.4675, 16.535], [5.6305, -0.0104, 12.4885], [8.4673, -0.0118, 14.4111], [8.4673, 2.8222, 16.4574], [5.6307, 5.6554, 12.4886], [8.4671, 5.6563, 14.4107], [8.4672, 8.467, 16.5181]]}}}, {"form": 2, "energy, eV": {"r²SCAN": 1.1, "PBEsol": 1.1, "RPBE": 0.91}, "in r²SCAN": {"parts": [{"part": "Ca vacancy", "site's depth under the top": 0.0}, {"part": "Ca vacancy", "site's depth under the top": 0.0}, {"part": "Ca adatom", "height over the top": 1.49, "straight beneath": "no atom", "neighbours": {"Al": "2 at 3.00", "Ca": "2 at 3.93, 1 at 4.13"}}], "the parts' distances from each other": [5.64, 4.67, 4.67]}}], "hops, with energies likewise": [{"hop": 1, "from form": 1, "to form": 1, "moves": ["Ca goes 5.64 Å, from Ca's site to Ca's site"], "saddle, eV": {"r²SCAN": 1.49, "PBEsol": 1.5, "RPBE": 1.29}, "r²SCAN Vineyard prefactor from form 1, THz": 21.0}, {"hop": 2, "from form": 1, "to form": 2, "moves": ["Ca goes 4.66 Å, from Ca's site to off the sites"], "saddle, eV": {"r²SCAN": 1.55, "PBEsol": 1.47, "RPBE": 1.36}, "r²SCAN Vineyard prefactor from form 1, THz": 35.0}], "directions": {"along [0-11]": {"the hops in one period of r²SCAN's route, each in some orientation and sense": [2, 2], "limiting hop": {"r²SCAN": 2, "PBEsol": 2, "RPBE": 2}, "migration barrier, eV": {"r²SCAN": 1.55, "PBEsol": 1.47, "RPBE": 1.36, "spread": "0.19 eV, or 13% of their mean size"}, "activation energy, with its formation, eV": {"PBEsol": 1.77}, "rates": {"r²SCAN unstable mode, i THz": 1.9, "r²SCAN Vineyard prefactor from form 1, in the fixed cell, THz": 35.0, "modes too soft to be harmonic, which count as 0.9 THz, with a slightly unstable one negative": [0.5], "log10 of the passages over one such saddle each way, per second, over the number of defects in the lowest form": {"100 °C": {"r²SCAN": -7.3, "PBEsol": -6.3, "RPBE": -4.8, "spread": 2.5}, "300 °C": {"r²SCAN": 0.0, "PBEsol": 0.6, "RPBE": 1.6, "spread": 1.6}, "400 °C": {"r²SCAN": 2.0, "PBEsol": 2.5, "RPBE": 3.4, "spread": 1.4}}}, "log10 of the defect's own diffusion coefficient at 300 °C, in cm²/s": {"r²SCAN": -14.5, "PBEsol": -13.9, "RPBE": -12.9}, "log10 of δD, in cm³/s": {"100 °C": {"PBEsol": -34.1, "spread": 0.0}, "300 °C": {"PBEsol": -25.8, "spread": 0.0}, "400 °C": {"PBEsol": -23.5, "spread": 0.0}}, "limiting saddle, in r²SCAN": {"moving atoms": [{"element": "Ca", "off the straight line": 0.73, "neighbours": {"Al": "1 at 2.92, 1 at 3.50", "Ca": "1 at 3.53"}, "Bader charge": 0.87, "moment": 0.29}], "structure": {"elements, in order": "Al16Ca12Al24Ca11", "positions": [[0.0, 4.2336, 7.4979], [0.0, 1.4112, 7.4979], [1.4112, 0.0, 9.4936], [4.2336, 0.0, 9.4936], [0.0, 9.8784, 7.4979], [0.0, 7.056, 7.4979], [1.4112, 5.6448, 9.4936], [4.2336, 5.6448, 9.4936], [5.6448, 4.2336, 7.4979], [5.6448, 1.4112, 7.4979], [7.056, 0.0, 9.4936], [9.8784, 0.0, 9.4936], [5.6448, 9.8784, 7.4979], [5.6448, 7.056, 7.4979], [7.056, 5.6448, 9.4936], [9.8784, 5.6448, 9.4936], [2.8224, 0.0, 6.5], [2.8224, 2.8224, 8.4957], [0.0, 2.8224, 10.4915], [2.8224, 5.6448, 6.5], [2.8224, 8.4672, 8.4957], [0.0, 8.4672, 10.4915], [8.4672, 0.0, 6.5], [8.4672, 2.8224, 8.4957], [5.6448, 2.8224, 10.4915], [8.4672, 5.6448, 6.5], [8.4672, 8.4672, 8.4957], [5.6448, 8.4672, 10.4915], [2.8266, 1.4082, 11.5535], [2.8246, 4.2239, 11.5386], [4.2462, 2.8083, 13.5684], [1.4132, 2.8157, 13.579], [0.0164, 4.2566, 15.5614], [-0.0948, 1.4012, 15.4146], [2.8205, 7.0603, 11.5436], [2.8286, 9.8804, 11.5472], [4.2244, 8.4686, 13.5883], [1.4154, 8.48, 13.5728], [-0.0834, 9.9021, 15.431], [-0.1667, 7.0515, 15.3368], [8.4667, 1.4206, 11.4784], [8.4724, 4.229, 11.4862], [9.8717, 2.8374, 13.4999], [7.1011, 2.8183, 13.4785], [5.7279, 4.2223, 15.4428], [5.761, 1.4177, 15.4313], [8.4498, 7.0583, 11.4773], [8.4631, 9.8763, 11.4691], [9.8358, 8.498, 13.4673], [7.0635, 8.4598, 13.5045], [5.7428, 9.8856, 15.4435], [5.6357, 7.0395, 15.5124], [0.0327, 0.0071, 12.4792], [2.8245, 0.0078, 14.717], [0.0107, 5.6333, 12.4821], [2.838, 5.593, 14.5343], [1.5408, 6.6142, 17.6586], [5.6202, -0.0043, 12.4976], [8.4716, 0.0029, 14.3988], [8.4925, 2.8454, 16.4782], [5.6308, 5.6464, 12.4938], [8.4476, 5.6398, 14.3975], [8.464, 8.4487, 16.4816]]}}}, "across [0-11]": {"the hops in one period of r²SCAN's route, each in some orientation and sense": [1], "limiting hop": {"r²SCAN": 1, "PBEsol": 1, "RPBE": 1}, "migration barrier, eV": {"r²SCAN": 1.49, "PBEsol": 1.5, "RPBE": 1.29, "spread": "0.21 eV, or 15% of their mean size"}, "activation energy, with its formation, eV": {"PBEsol": 1.79}, "rates": {"r²SCAN unstable mode, i THz": 1.4, "r²SCAN Vineyard prefactor from form 1, in the fixed cell, THz": 21.0, "modes too soft to be harmonic, which count as 0.9 THz, with a slightly unstable one negative": [0.8], "log10 of the passages over one such saddle each way, per second, over the number of defects in the lowest form": {"100 °C": {"r²SCAN": -6.8, "PBEsol": -6.9, "RPBE": -4.1, "spread": 2.8}, "300 °C": {"r²SCAN": 0.2, "PBEsol": 0.2, "RPBE": 2.0, "spread": 1.8}, "400 °C": {"r²SCAN": 2.2, "PBEsol": 2.1, "RPBE": 3.7, "spread": 1.6}}}, "log10 of the defect's own diffusion coefficient at 300 °C, in cm²/s": {"r²SCAN": -14.3, "PBEsol": -14.3, "RPBE": -12.5}, "log10 of δD, in cm³/s": {"100 °C": {"PBEsol": -34.7, "spread": 0.0}, "300 °C": {"PBEsol": -26.2, "spread": 0.0}, "400 °C": {"PBEsol": -23.9, "spread": 0.0}}, "limiting saddle, in r²SCAN": {"moving atoms": [{"element": "Ca", "off the straight line": 1.42, "neighbours": {"Al": "2 at 2.98"}, "Bader charge": 0.92, "moment": -0.25}], "structure": {"elements, in order": "Al16Ca12Al24Ca11", "positions": [[0.0, 4.2336, 7.4979], [0.0, 1.4112, 7.4979], [1.4112, 0.0, 9.4936], [4.2336, 0.0, 9.4936], [0.0, 9.8784, 7.4979], [0.0, 7.056, 7.4979], [1.4112, 5.6448, 9.4936], [4.2336, 5.6448, 9.4936], [5.6448, 4.2336, 7.4979], [5.6448, 1.4112, 7.4979], [7.056, 0.0, 9.4936], [9.8784, 0.0, 9.4936], [5.6448, 9.8784, 7.4979], [5.6448, 7.056, 7.4979], [7.056, 5.6448, 9.4936], [9.8784, 5.6448, 9.4936], [2.8224, 0.0, 6.5], [2.8224, 2.8224, 8.4957], [0.0, 2.8224, 10.4915], [2.8224, 5.6448, 6.5], [2.8224, 8.4672, 8.4957], [0.0, 8.4672, 10.4915], [8.4672, 0.0, 6.5], [8.4672, 2.8224, 8.4957], [5.6448, 2.8224, 10.4915], [8.4672, 5.6448, 6.5], [8.4672, 8.4672, 8.4957], [5.6448, 8.4672, 10.4915], [2.8319, 1.3993, 11.5053], [2.832, 4.2456, 11.5053], [4.2133, 2.8224, 13.4212], [1.4115, 2.8225, 13.4346], [0.0, 4.2588, 15.2695], [0.0, 1.3863, 15.2696], [2.8213, 7.0633, 11.5316], [2.8213, 9.8711, 11.5316], [4.2336, 8.4672, 13.6364], [1.4381, 8.4672, 13.6019], [0.0, 9.9315, 15.5318], [0.0, 7.0029, 15.5315], [8.4576, 1.3993, 11.5053], [8.4576, 4.2456, 11.5053], [9.878, 2.8225, 13.4346], [7.0763, 2.8224, 13.4212], [5.6448, 4.1505, 15.3164], [5.6448, 1.4944, 15.3164], [8.4682, 7.0633, 11.5316], [8.4682, 9.8711, 11.5316], [9.8515, 8.4672, 13.602], [7.056, 8.4672, 13.6365], [5.6448, 9.997, 15.571], [5.6448, 6.9375, 15.5709], [0.0, -0.0277, 12.4712], [2.8272, 0.117, 14.575], [0.0, 5.6725, 12.471], [2.8272, 5.5279, 14.5749], [2.8373, 8.4673, 16.5362], [5.6448, -0.0141, 12.4889], [8.4624, 0.117, 14.575], [11.2895, 2.8224, 17.8757], [5.6448, 5.6589, 12.4888], [8.4624, 5.5279, 14.5749], [8.4523, 8.4673, 16.5362]]}}}}, "for reference, copper's vacancy on (111), calculated alike": {"migration barrier, eV": {"r²SCAN": 0.74, "PBEsol": 0.75, "RPBE": 0.63}, "activation energy, with its formation, eV": {"r²SCAN": 1.61, "PBEsol": 1.68, "RPBE": 1.35}}, "doubts": ["In r²SCAN the Ca vacancy on (100) forms for under 0.15 eV, so in equilibrium this face wouldn't stay as it was cut."], "run_times": ["r²SCAN relaxation of the crystal, and its stresses in each functional, in the DFT code (6 atoms): 47 s on 16 vCPUs (AMD EPYC).", "r²SCAN relaxation of the clean face in the DFT code (16 atoms): 15 s on 16 vCPUs (AMD EPYC).", "r²SCAN relaxation, 3 runs (63 to 64 atoms): 8 to 13 s each on one H100.", "r²SCAN single point, with a search for lower electronic states, in the DFT code, 5 runs (63 to 64 atoms): 14 to 43 s each on one H100.", "PBEsol single point, with a search for lower electronic states, in the DFT code (64 atoms): 69 s on 16 vCPUs (AMD EPYC).", "RPBE single point, with a search for lower electronic states, in the DFT code (64 atoms): 302 s on 16 vCPUs (Intel Xeon).", "r²SCAN vibrations in the DFT code (64 atoms): 687 s on 16 vCPUs (Intel Xeon).", "search for forms and paths on a learned potential, 2 runs (63 atoms): 140 to 168 s each on 16 vCPUs (AMD EPYC).", "r²SCAN single points on proposed structures in the DFT code (63 atoms): 12 s on one H100.", "r²SCAN climbing-image elastic band in the DFT code, 4 runs (63 atoms): 22 to 37 s each on one H100.", "PBEsol single point, with a search for lower electronic states, in the DFT code, 4 runs (63 atoms): 12 to 20 s each on one H100.", "RPBE single point, with a search for lower electronic states, in the DFT code, 4 runs (63 atoms): 12 to 16 s each on one H100.", "r²SCAN vibrations in the DFT code, 2 runs (63 atoms): 52 to 66 s each on one H100.", "r²SCAN vibrations, for some of the atoms, in the DFT code, 3 runs (63 atoms): 55 to 66 s each on one H100."]}